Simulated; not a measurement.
{"formula": "FeSn(BO3)2", "space_group": "P-1", "property": "infrared spectrum", "method": {"name": "r²SCAN+U (U = 2.5 eV on Fe), from the harmonic vibrations at Γ and the Born charges, with those charges from Berry phases, and with the electronic permittivity in HSE06", "program": "dft", "known_error": "In our tests of r²SCAN on 200 measured infrared and Raman lines of 41 crystals, half of the frequencies were within 1.6% and nine in ten within 7%, soft ones worst, but no intensity was compared with a measurement; none of those tests was on a magnet."}, "notes": ["In our tests HSE06's electronic permittivity was 5% below the measured one in MnO, and 7 to 25% below PBEsol+U's in four oxides.", "By symmetry, the optical modes are 12Ag, seen in Raman spectra alone; and 15Au, seen in infrared spectra alone.", "Only a few kinds of bond are examined in naming a mode's motion, so it may also stretch others.", "The lines are at their harmonic, transverse frequencies. Stability away from Γ wasn't calculated. Intensities are areas, averaged over directions and for a mole of the formula as it's written. A relative one has the largest as 100, and is null where symmetry forbids the line. Only the main shares of the kinetic energy are given.", "The values leave out spin–orbit coupling.", "The remaining notes are on the crystal's structure and ground state.", "The crystal's structure is within 0.1 Å of space group R-3.", "In our tests on oxides, the gap in r²SCAN with a U missed measured ones by 0.5 eV on average, and was about as often too wide as too narrow.", "r²SCAN+U can choose the wrong magnetic order, or give one to a crystal that really has none.", "With a U, an order of the d orbitals can distort a crystal far more than it really does."], "caution": "Some of these results are doubtful; see the notes after them.", "values": {"infrared_active_lines": 15, "strongest_line_cm-1": 1246, "its_intensity_km_per_mol": 2724, "total_intensity_km_per_mol": 8195, "highest_polar_longitudinal_frequency_cm-1": 1407, "lines": [{"frequency_cm-1": 185, "symmetry": "Au", "relative_intensity": 2, "raman_active": false, "kinetic_energy": "Fe 50%, O 27%, Sn 22%"}, {"frequency_cm-1": 188, "symmetry": "Au", "relative_intensity": 2, "raman_active": false, "kinetic_energy": "Fe 54%, Sn 24%, O 21%"}, {"frequency_cm-1": 215, "symmetry": "Au", "relative_intensity": 11, "raman_active": false, "kinetic_energy": "Fe 49%, O 45%"}, {"frequency_cm-1": 233, "symmetry": "Ag", "relative_intensity": null, "raman_active": true, "kinetic_energy": "O 87%", "motion": "shifts BO₃ groups"}, {"frequency_cm-1": 235, "symmetry": "Au", "relative_intensity": 7, "raman_active": false, "kinetic_energy": "O 61%, Fe 26%"}, {"frequency_cm-1": 238, "symmetry": "Au", "relative_intensity": 7, "raman_active": false, "kinetic_energy": "O 61%, Fe 22%, Sn 16%"}, {"frequency_cm-1": 250, "symmetry": "Ag", "relative_intensity": null, "raman_active": true, "kinetic_energy": "O 88%", "motion": "shifts BO₃ groups"}, {"frequency_cm-1": 269, "symmetry": "Au", "relative_intensity": 0, "raman_active": false, "kinetic_energy": "Sn 44%, Fe 34%, O 21%"}, {"frequency_cm-1": 325, "symmetry": "Ag", "relative_intensity": null, "raman_active": true, "kinetic_energy": "O 86%", "motion": "shifts BO₃ groups"}, {"frequency_cm-1": 353, "symmetry": "Ag", "relative_intensity": null, "raman_active": true, "kinetic_energy": "O 97%", "motion": "turns BO₃ groups"}, {"frequency_cm-1": 370, "symmetry": "Au", "relative_intensity": 17, "raman_active": false, "kinetic_energy": "O 67%, Sn 21%"}, {"frequency_cm-1": 376, "symmetry": "Au", "relative_intensity": 18, "raman_active": false, "kinetic_energy": "O 67%, Sn 20%"}, {"frequency_cm-1": 390, "symmetry": "Ag", "relative_intensity": null, "raman_active": true, "kinetic_energy": "O 95%", "motion": "turns BO₃ groups"}, {"frequency_cm-1": 431, "symmetry": "Au", "relative_intensity": 6, "raman_active": false, "kinetic_energy": "O 71%", "motion": "turns BO₃ groups"}, {"frequency_cm-1": 476, "symmetry": "Ag", "relative_intensity": null, "raman_active": true, "kinetic_energy": "O 76%, B 24%", "motion": "turns BO₃ groups"}, {"frequency_cm-1": 637, "symmetry": "Ag", "relative_intensity": null, "raman_active": true, "kinetic_energy": "O 92%", "motion": "bends BO₃ groups"}, {"frequency_cm-1": 650, "symmetry": "Ag", "relative_intensity": null, "raman_active": true, "kinetic_energy": "O 93%", "motion": "bends BO₃ groups"}, {"frequency_cm-1": 671, "symmetry": "Au", "relative_intensity": 5, "raman_active": false, "kinetic_energy": "O 91%", "motion": "bends BO₃ groups"}, {"frequency_cm-1": 673, "symmetry": "Au", "relative_intensity": 5, "raman_active": false, "kinetic_energy": "O 91%", "motion": "bends BO₃ groups"}, {"frequency_cm-1": 712, "symmetry": "Au", "relative_intensity": 21, "raman_active": false, "kinetic_energy": "B 73%, O 27%", "motion": "bends BO₃ groups"}, {"frequency_cm-1": 738, "symmetry": "Ag", "relative_intensity": null, "raman_active": true, "kinetic_energy": "B 62%, O 38%", "motion": "bends BO₃ groups"}, {"frequency_cm-1": 942, "symmetry": "Ag", "relative_intensity": null, "raman_active": true, "kinetic_energy": "O 100%", "motion": "stretches B–O symmetrically"}, {"frequency_cm-1": 950, "symmetry": "Au", "relative_intensity": 0, "raman_active": false, "kinetic_energy": "O 99%", "motion": "stretches B–O symmetrically"}, {"frequency_cm-1": 1222, "symmetry": "Ag", "relative_intensity": null, "raman_active": true, "kinetic_energy": "B 76%, O 24%", "motion": "stretches B–O antisymmetrically"}, {"frequency_cm-1": 1236, "symmetry": "Au", "relative_intensity": 99, "raman_active": false, "kinetic_energy": "B 74%, O 26%", "motion": "stretches B–O antisymmetrically"}, {"frequency_cm-1": 1243, "symmetry": "Ag", "relative_intensity": null, "raman_active": true, "kinetic_energy": "B 76%, O 24%", "motion": "stretches B–O antisymmetrically"}, {"frequency_cm-1": 1246, "symmetry": "Au", "relative_intensity": 100, "raman_active": false, "kinetic_energy": "B 74%, O 26%", "motion": "stretches B–O antisymmetrically"}]}, "structure": {"cell": {"a": 4.731, "b": 4.749, "c": 5.739, "alpha": 90.47, "beta": 113.99, "gamma": 119.7}, "sites": [["Fe", "1a", 0, 0, 0], ["Sn", "1g", 0, 0.5, 0.5], ["B", "2i", 0.4921, 0.2462, 0.7396], ["O", "2i", 0.2072, 0.9544, 0.742], ["O", "2i", 0.2133, 0.7464, 0.2599], ["O", "2i", 0.4835, 0.5314, 0.7401]], "relaxed_in": "r²SCAN+U (U = 2.5 eV on Fe)", "starting_structure": "a calculated one, made by putting other elements into a structure from the Materials Project or the Crystallography Open Database and relaxing it with the learned potential PET-OMat"}, "ground_state": {"method": "r²SCAN+U", "program": "dft", "energy_above_hull_meV_per_atom": 0, "magnetic_order": "antiferromagnetic"}, "notes_on_the_results": {"notes": ["The second strongest line, at 1236 cm⁻¹, is 99% as strong as the strongest, so a small error could make them change places.", "The Born charges, as means over directions and each element's atoms, are 2.45 for Fe, 4.21 for Sn, 2.24 for B and −1.85 for O. A line's dipole needn't follow from the mean Born charges, since their principal values run from 0.83 to 2.95 for B and from −2.65 to −1.11 for O.", "The remaining notes are on the crystal's structure and ground state.", "The crystal's relaxation began in space group R-3 with 10 atoms in the primitive cell, and didn't keep that symmetry."]}, "run_times": {"this_property": ["r²SCAN+U finite-difference Γ-point phonons with their ground state (20 atoms, 72 k-points, spin-polarised): 8.0 min on 16 vCPUs (AMD EPYC).", "r²SCAN+U single point with Berry-phase polarisation, 31 runs (20 atoms, 120 k-points, spin-polarised): 17 to 62 s each on 16 vCPUs (AMD EPYC), summing to 20 min.", "HSE06 single point (20 atoms, 24 k-points, spin-polarised): 7.2 min on 16 vCPUs (AMD EPYC).", "HSE06 DFPT permittivity and Born charges with their ground state (20 atoms, 24 k-points, further k-points of its own for the field's response, spin-polarised): 6.2 min on 16 vCPUs (AMD EPYC).", "Together these used 11 vCPU-hours."]}}